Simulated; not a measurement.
{"material": "amorphous SiO₂/largely crystalline HfO₂ with an oxide layer of 50% Al and 50% Tm", "family": "dipole layers between amorphous silica and largely crystalline hafnia", "design": {"dopant": "Tm", "codopant": "Al", "share": 50}, "added_cations_1e14_per_cm2": {"Al": 3.63, "Tm": 3.63}, "method": "Learned potentials made this structure. NEP89 quenched the two films, and PET-MAD relaxed them, and then, with every mass set to 25 u, melted the middle of the stack at 5000 K, held it at 3200 K for 4.5 ps, cooled it to 1400 K in 9 ps and then to 100 K, and relaxed it. r²SCAN in our DFT code at 500 eV (PAW, Γ point, dipole correction) then relaxed it for up to 12 steps, towards 0.12 eV/Å. Atoms tagged 0 stayed where the potentials put them, and those tagged 2 moved as one body. The undoped stacks' and crystalline oxides' values were calculated beforehand in our DFT code, with the same PAW files. A threshold shift is the vacuum step of a blank, which is the same stack with a layer of HfO₂, less this stack's. The learned potential is poor for open 4f shells, so it melted Lu in place of Tm, and only the DFT relaxation tells the two apart. There Tm is trivalent, with its 4f electrons held in the core, so their levels are left out of the gap.", "check_against_measurements": "This method missed its check: for six elements, differences between mean shifts were 0.32 V off, where 0.25 was allowed and predicting no change gives 0.44. That supports a large change's direction, and not its size. The other quantities are unchecked. Measured with Al alone, in other stacks: +40 mV for each 10¹⁴/cm² (Suarez-Segovia et al., IEEE Electron Device Letters), and +0.12 V for 0.56 nm of its oxide (Zheng et al., IEEE Transactions on Electron Devices, 2022). No measured shift was compared for Tm.", "limits": "There is no silicon channel, gate metal or fixed charge, and the layer was put at the interface by hand. The potentials have no explicit long-range electrostatics. PET-MAD's energies favour large dipoles more than r²SCAN's do, so it probably exaggerates differences between layers. The slab's free faces can set its gap. The melt's height is fixed by an assumed volume for each oxide, which the added thickness mostly repeats.", "note": "This is one small glass. Its step scatters from glass to glass by 0.6 to 1.2 V, depending on the layer, so only the mean of many is a prediction. A state's shares are as our DFT code divides it among the atoms, and another division would give other shares.", "caution": "Some of these results are doubtful; see the notes after them.", "zero_of_the_shifts": "The blank only adds HfO₂ to HfO₂, which should shift nothing, yet its vacuum step lies 0.26 ± 0.05 V from that of the stack with no layer, for an unknown cause. So the zero of these shifts is unsure by about that much, and those from the blank were mostly more negative than the measured ones. This layer's mean shift is negative from the blank and positive from the stack with no layer, so the calculation doesn't show which way it moves a threshold.", "threshold_shift_of_all_cells_V": {"mean": -0.088, "standard_error": 0.086, "cells": 127, "mean_from_the_stack_with_no_layer": 0.173}, "r2SCAN": {"vacuum_step_hafnia_less_silica_eV": -0.579, "slab_gap_eV": 4.044, "highest_filled_state_shares": {"O": 0.95, "Si": 0.0, "Hf": 0.02, "Al": 0.0, "Tm": 0.02}, "lowest_empty_state_shares": {"O": 0.4, "Si": 0.0, "Hf": 0.6, "Al": 0.0, "Tm": 0.0}, "threshold_shift_V": -0.437, "largest_force_left_eV_per_angstrom": 0.113, "dopants": {"Al": {"effective_coordination_number": 4.41, "oxygen_bond_angstrom": 1.837, "share_of_its_oxygens_on_Si": 0.27, "share_of_its_oxygens_on_Hf": 0.67}, "Tm": {"effective_coordination_number": 4.83, "oxygen_bond_angstrom": 2.204, "share_of_its_oxygens_on_Si": 0.33, "share_of_its_oxygens_on_Hf": 0.61}}, "Si_O_Si_bridges": 44, "oxygens_on_one_Si": 8, "O_O_bonds": 0}, "structure_from_the_learned_potentials": {"cell_angstrom": [10.5, 10.5, 29.0], "elements": "O Si O O O Si Si Si Si O O Si O O O O Si O O O O O O Si O Si O O O O O Si O O O O Si O O Si O O Si O Si Si O O O Si Si Si Si O Si Si O Si O O O Si Si O O O O O O O O O O Hf O O O Hf Hf Hf O O O Hf O O O O Hf Hf Hf Hf O Hf Hf O O O O O Hf Hf O O O Hf Hf Hf O O O O O O O Hf O O O O O O O Hf O O Hf Hf Hf O O Hf O O O O Hf O O O O O O Hf O O O Al Al O O Tm Al Tm O Al O Tm O O O O Tm O", "tags": "10011101111111000001100011010111011110101011100001010001110100000111000122221112212121111111212211222121222122221112111221121212211122112211221211111111111111111111", "positions_angstrom": [[1.799, 9.838, 12.268], [4.524, 10.298, 6.005], [1.972, 4.996, 6.551], [3.344, 10.399, 10.058], [1.829, 3.934, 10.604], [3.956, 0.596, 14.045], [3.104, 3.962, 7.122], [8.85, 7.579, 11.879], [6.296, 7.888, 10.413], [1.067, 8.309, 10.357], [7.647, 8.437, 11.173], [1.279, 8.383, 11.946], [5.531, 0.243, 14.313], [3.811, 0.801, 12.431], [4.598, 0.019, 7.643], [3.506, 0.895, 5.342], [0.924, 6.164, 7.016], [7.426, 4.479, 6.398], [9.435, 8.549, 8.715], [7.013, 2.023, 10.769], [8.844, 1.601, 12.556], [1.912, 10.171, 6.947], [0.801, 6.593, 8.586], [9.848, 1.529, 6.35], [2.469, 7.364, 12.49], [6.068, 3.151, 11.495], [3.828, 8.836, 5.781], [9.806, 2.652, 10.432], [4.62, 3.964, 6.454], [0.43, 3.173, 12.712], [3.634, 5.782, 10.762], [10.421, 7.534, 9.519], [3.237, 8.404, 8.3], [4.549, 3.319, 10.833], [8.298, 6.889, 13.197], [4.416, 5.901, 13.385], [2.648, 0.405, 11.413], [7.57, 10.186, 7.599], [8.763, 4.105, 13.926], [2.565, 8.672, 6.825], [10.224, 8.337, 12.553], [9.697, 3.078, 6.756], [9.572, 2.735, 13.546], [5.21, 7.586, 11.593], [3.964, 6.653, 12.064], [2.15, 1.126, 6.225], [9.974, 0.565, 7.663], [9.91, 5.659, 6.633], [6.497, 2.114, 6.986], [3.363, 4.312, 10.192], [7.138, 0.727, 6.415], [8.608, 1.618, 10.919], [8.919, 4.444, 7.104], [8.658, 4.427, 8.723], [4.135, 9.626, 8.928], [7.23, 4.988, 9.483], [5.544, 8.982, 9.495], [0.764, 2.853, 11.169], [6.092, 4.233, 8.601], [2.993, 10.076, 14.765], [2.488, 2.455, 7.121], [8.942, 10.105, 8.481], [6.124, 3.7, 7.057], [1.508, 7.546, 6.342], [8.492, 1.073, 5.57], [6.838, 6.584, 9.544], [8.774, 0.288, 9.979], [9.527, 6.736, 10.638], [3.309, 4.565, 8.587], [6.03, 0.002, 5.469], [0.724, 1.404, 5.492], [1.567, 1.477, 10.962], [3.596, 2.715, 21.84], [5.346, 3.832, 22.121], [0.099, 5.242, 21.639], [5.339, 5.202, 23.59], [1.755, 6.424, 19.055], [6.934, 0.048, 19.383], [7.342, 5.493, 19.551], [7.099, 1.249, 23.231], [7.096, 10.492, 21.649], [5.626, 8.544, 16.117], [1.845, 10.452, 23.603], [5.839, 2.944, 18.265], [7.093, 7.966, 21.832], [5.311, 9.375, 20.021], [1.926, 9.057, 20.022], [0.348, 9.569, 15.554], [9.735, 8.018, 14.843], [3.587, 10.39, 19.452], [0.086, 5.232, 19.5], [3.442, 3.484, 16.03], [3.584, 5.242, 21.64], [1.378, 2.555, 18.295], [8.85, 3.83, 22.124], [8.843, 5.205, 23.591], [10.321, 1.165, 18.108], [5.393, 4.188, 19.976], [8.851, 10.453, 23.601], [5.346, 10.453, 23.604], [5.344, 9.083, 22.131], [3.505, 5.199, 19.458], [3.593, 10.491, 21.647], [7.709, 9.819, 17.623], [0.098, 2.715, 21.842], [3.59, 6.494, 23.225], [1.846, 3.833, 22.128], [0.268, 10.298, 19.523], [0.098, 10.493, 21.643], [0.092, 7.967, 21.835], [5.35, 2.395, 23.651], [1.838, 7.646, 23.654], [8.868, 4.182, 20.039], [4.428, 6.592, 18.573], [1.935, 1.15, 19.659], [3.597, 1.246, 23.231], [2.203, 2.006, 16.673], [9.152, 6.657, 19.495], [5.507, 3.001, 16.256], [1.849, 2.395, 23.658], [5.344, 7.643, 23.653], [0.196, 8.744, 18.225], [7.26, 1.157, 15.686], [7.091, 6.496, 23.22], [5.004, 1.052, 18.698], [7.089, 5.241, 21.635], [5.621, 6.713, 16.816], [8.844, 9.083, 22.127], [0.098, 1.244, 23.231], [3.551, 3.644, 18.128], [8.232, 9.326, 15.025], [8.733, 8.071, 18.091], [7.1, 2.716, 21.837], [8.84, 7.645, 23.652], [6.961, 7.169, 18.405], [1.71, 3.966, 19.99], [1.842, 9.083, 22.128], [3.592, 7.966, 21.841], [9.36, 6.974, 16.509], [4.121, 5.479, 16.064], [1.843, 5.203, 23.601], [8.847, 2.396, 23.658], [8.813, 9.537, 19.937], [0.092, 6.497, 23.225], [4.007, 2.147, 14.541], [6.874, 5.913, 15.537], [7.368, 1.887, 18.991], [2.074, 9.454, 16.078], [1.881, 8.014, 18.251], [0.437, 6.458, 14.449], [6.969, 4.558, 17.922], [6.901, 5.297, 13.684], [6.637, 9.881, 15.565], [2.592, 6.339, 14.834], [0.173, 4.193, 17.752], [5.968, 2.045, 14.796], [1.816, 4.432, 15.298], [9.281, 0.614, 16.171], [6.942, 4.536, 11.065], [10.002, 2.222, 15.008], [2.721, 9.656, 17.755], [2.151, 7.689, 16.437], [10.234, 4.804, 15.625], [6.151, 3.094, 13.138]]}, "structure_after_r2SCAN": {"cell_angstrom": [10.5, 10.5, 29.0], "elements": "O Si O O O Si Si Si Si O O Si O O O O Si O O O O O O Si O Si O O O O O Si O O O O Si O O Si O O Si O Si Si O O O Si Si Si Si O Si Si O Si O O O Si Si O O O O O O O O O O Hf O O O Hf Hf Hf O O O Hf O O O O Hf Hf Hf Hf O Hf Hf O O O O O Hf Hf O O O Hf Hf Hf O O O O O O O Hf O O O O O O O Hf O O Hf Hf Hf O O Hf O O O O Hf O O O O O O Hf O O O Al Al O O Tm Al Tm O Al O Tm O O O O Tm O", "tags": "10011101111111000001100011010111011110101011100001010001110100000111000122221112212121111111212211222121222122221112111221121212211122112211221211111111111111111111", "positions_angstrom": [[1.674, 9.965, 12.17], [4.524, 10.298, 6.005], [1.972, 4.996, 6.551], [3.269, 10.413, 9.98], [1.794, 4.098, 10.616], [4.02, 0.458, 13.955], [3.104, 3.962, 7.122], [8.862, 7.572, 11.84], [6.327, 7.915, 10.394], [1.073, 8.327, 10.322], [7.686, 8.46, 11.127], [1.276, 8.46, 11.905], [5.59, 0.159, 14.266], [3.924, 0.614, 12.329], [4.598, 0.019, 7.643], [3.506, 0.895, 5.342], [0.924, 6.164, 7.016], [7.426, 4.479, 6.398], [9.435, 8.549, 8.715], [7.035, 2.073, 10.68], [8.834, 1.6, 12.496], [1.912, 10.171, 6.947], [0.801, 6.593, 8.586], [9.848, 1.529, 6.35], [2.526, 7.498, 12.431], [6.062, 3.16, 11.439], [3.828, 8.836, 5.781], [9.853, 2.638, 10.372], [4.62, 3.964, 6.454], [0.377, 3.232, 12.665], [3.667, 5.875, 10.685], [10.427, 7.538, 9.513], [3.237, 8.404, 8.3], [4.528, 3.37, 10.822], [8.296, 6.856, 13.13], [4.404, 5.894, 13.286], [2.665, 0.45, 11.366], [7.57, 10.186, 7.599], [8.69, 4.082, 13.851], [2.565, 8.672, 6.825], [10.221, 8.344, 12.501], [9.697, 3.078, 6.756], [9.533, 2.742, 13.481], [5.269, 7.625, 11.595], [3.983, 6.725, 12.003], [2.15, 1.126, 6.225], [9.974, 0.565, 7.663], [9.91, 5.659, 6.633], [6.497, 2.114, 6.986], [3.348, 4.381, 10.194], [7.138, 0.727, 6.415], [8.623, 1.642, 10.865], [8.919, 4.444, 7.104], [8.658, 4.427, 8.723], [4.135, 9.626, 8.928], [7.227, 5.008, 9.47], [5.544, 9.004, 9.494], [0.783, 2.941, 11.138], [6.092, 4.233, 8.601], [3.049, 9.901, 14.612], [2.488, 2.455, 7.121], [8.942, 10.105, 8.481], [6.124, 3.7, 7.057], [1.508, 7.546, 6.342], [8.492, 1.073, 5.57], [6.843, 6.605, 9.514], [8.777, 0.29, 9.965], [9.538, 6.718, 10.611], [3.309, 4.565, 8.587], [6.03, 0.002, 5.469], [0.724, 1.404, 5.492], [1.736, 1.662, 10.955], [3.597, 2.612, 21.682], [5.347, 3.729, 21.964], [0.1, 5.139, 21.482], [5.34, 5.1, 23.433], [1.744, 6.33, 18.922], [6.922, -0.044, 19.246], [7.346, 5.377, 19.396], [7.1, 1.146, 23.073], [7.098, 10.389, 21.491], [5.582, 8.533, 16.044], [1.846, 10.35, 23.445], [5.851, 2.85, 18.121], [7.095, 7.863, 21.674], [5.308, 9.277, 19.866], [1.931, 8.95, 19.86], [0.395, 9.499, 15.396], [9.756, 7.934, 14.758], [3.6, 10.298, 19.301], [0.082, 5.14, 19.359], [3.434, 3.384, 15.887], [3.586, 5.14, 21.482], [1.392, 2.46, 18.152], [8.851, 3.728, 21.966], [8.844, 5.102, 23.434], [10.327, 1.083, 17.979], [5.397, 4.092, 19.806], [8.853, 10.35, 23.443], [5.348, 10.35, 23.446], [5.345, 8.98, 21.974], [3.491, 5.097, 19.314], [3.594, 10.388, 21.49], [7.666, 9.738, 17.455], [0.1, 2.613, 21.684], [3.591, 6.391, 23.067], [1.848, 3.73, 21.97], [0.271, 10.21, 19.374], [0.099, 10.39, 21.486], [0.094, 7.864, 21.677], [5.351, 2.293, 23.493], [1.84, 7.543, 23.497], [8.876, 4.08, 19.889], [4.404, 6.513, 18.46], [1.942, 1.05, 19.507], [3.599, 1.143, 23.073], [2.208, 1.896, 16.527], [9.148, 6.563, 19.344], [5.499, 2.922, 16.115], [1.85, 2.292, 23.5], [5.345, 7.54, 23.495], [0.192, 8.67, 18.072], [7.321, 1.124, 15.585], [7.092, 6.393, 23.062], [5.0, 0.962, 18.536], [7.09, 5.139, 21.478], [5.57, 6.702, 16.713], [8.846, 8.981, 21.97], [0.1, 1.141, 23.074], [3.534, 3.554, 17.976], [8.26, 9.242, 14.96], [8.723, 7.978, 17.966], [7.102, 2.614, 21.68], [8.841, 7.542, 23.494], [6.958, 7.063, 18.255], [1.707, 3.865, 19.841], [1.843, 8.981, 21.97], [3.593, 7.863, 21.683], [9.4, 6.88, 16.413], [4.133, 5.392, 15.933], [1.844, 5.101, 23.444], [8.849, 2.293, 23.5], [8.802, 9.43, 19.763], [0.093, 6.394, 23.067], [3.994, 2.021, 14.411], [6.888, 5.969, 15.466], [7.359, 1.79, 18.872], [2.106, 9.36, 15.946], [1.875, 7.932, 18.138], [0.438, 6.383, 14.306], [7.031, 4.419, 17.775], [6.847, 5.289, 13.631], [6.694, 9.828, 15.568], [2.596, 6.266, 14.718], [0.184, 4.094, 17.621], [5.994, 1.957, 14.698], [1.818, 4.363, 15.197], [9.336, 0.55, 16.044], [6.931, 4.561, 11.046], [10.001, 2.237, 14.932], [2.736, 9.571, 17.613], [2.15, 7.602, 16.328], [10.233, 4.737, 15.531], [6.139, 3.05, 13.07]]}, "notes_on_the_results": {"known_limit": "Where our DFT code holds a lanthanide's 4f shell in the core, it uses pslibrary's PAW files with an added f projector. That projector was set by agreement with VASP, so a repeat in VASP isn't wholly independent. "}, "run_times": ["melt and quench of 2 cells with the learned potential PET-MAD, 64 runs (164 atoms): 3,037 to 5,929 s each on 4 vCPUs (AMD EPYC, Intel Xeon).", "r²SCAN relaxation in our DFT code, 127 runs (164 atoms): 94 to 840 s each on 16 vCPUs (AMD EPYC, Intel Xeon).", "HSE06 single point in our DFT code, 4 runs (164 atoms): 530 to 1,198 s each on 16 vCPUs (AMD EPYC, Intel Xeon)."]}